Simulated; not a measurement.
{"formula": "AgAuF7", "space_group": "Pnma", "property": "effective masses", "method": {"name": "r²SCAN without spin–orbit coupling or phonons, as the bare bands' conductivity masses, averaged over each edge's carriers at 300 K", "program": "The DFT code and BoltzTraP2 26.3.1", "known_error": "We have no test on magnets or on bands as narrow as its electrons', whose masses depend strongly on the functional, and whose real carriers often hop as small polarons."}, "notes": ["A carrier's mass is the harmonic mean over directions.", "The distance to the next band is the least at one k-point, among the states within 0.1 eV of the edge.", "Spin–orbit coupling on its heavy atoms can change the masses markedly.", "The moments are held in their order, which a real crystal may have lost at 300 K. Another order, even of nearly the same energy, can halve or double a heavy mass.", "Values are capped at 50 mₑ. A heavier mass is only rough, and the interpolation's noise can make it far too light.", "Coordinates of k are in the reciprocal axes of the conventional cell.", "The remaining notes are on the crystal's structure and ground state.", "r²SCAN can choose the wrong magnetic order, or give one to a crystal that really has none."], "caution": "Some of these results are doubtful; see the notes after them.", "structure": {"cell": {"a": 7.697, "b": 7.164, "c": 10.118}, "sites": [["Ag", "4c", 0.136, 0.25, 0.2417], ["Au", "4c", 0.3078, 0.25, 0.556], ["F", "4c", 0.0371, 0.25, 0.0236], ["F", "4c", 0.0845, 0.25, 0.6331], ["F", "4c", 0.3895, 0.25, 0.1892], ["F", "8d", 0.1179, 0.5648, 0.1804], ["F", "8d", 0.2322, 0.0691, 0.4286]], "relaxed_in": "r²SCAN", "starting_structure": "a calculated one from the Materials Project"}, "values": {"electron_mass_mₑ": 3.3, "electron_masses_by_direction_mₑ": {"along a": 1.3, "along b": 14, "along c": 19}, "electron_density_of_states_mass_mₑ": 8.9, "effective_density_of_conduction_states_at_300_K_per_cm3": 6.7e+20, "conduction_bottom_at": "zone-boundary point k = (0.5, 0.5, 0.5)", "distance_to_the_next_conduction_band_of_its_spin_eV": 0.0, "hole_mass_mₑ": 2.8, "hole_masses_by_direction_mₑ": {"along a": 0.95, "along b": 42, "along c": "over 50"}, "hole_density_of_states_mass_mₑ": 5.7, "effective_density_of_valence_states_at_300_K_per_cm3": 3.4e+20, "valence_top_at": "zone-boundary point k = (0.5, 0, 0.5)", "distance_to_the_next_valence_band_of_its_spin_eV": 0.0}, "ground_state": {"method": "r²SCAN", "program": "dft", "energy_above_hull_meV_per_atom": 0, "magnetic_order": "antiferromagnetic"}, "notes_on_the_results": {"notes": ["Two bands of one spin meet at the conduction bottom.", "Holes, whose edge lies at the zone-boundary point k = (0.5, 0, 0.5): 0.95 mₑ along a, 42.3 along b and 60 along c, with a harmonic mean of 2.76. Their density-of-states mass, with all bands and valleys, is 5.70 mₑ. At the edge's own wavevector, the next band of its spin lies 0.05 eV lower. Among the states within 0.1 eV of the edge, that vertical distance falls to zero.", "HSE06 puts the conduction bottom at Γ, so the electrons' masses may differ from these.", "The gap of these bands, 0.95 eV, is well under HSE06's, 2.70, so their edges may be other states than the real ones, or have other shapes.", "The remaining notes are on the crystal's structure and ground state.", "Without a U, the gap in r²SCAN of a compound with moments on an open d shell can be several times too narrow."]}, "run_times": {"this_property": ["r²SCAN single point with band energies, 9 runs (36 atoms, 72 k-points, spin-polarised): from 36 s (bands at 1 k-point) to 2.3 min (bands at 160 k-points) on 16 vCPUs (AMD EPYC), summing to 13 min.", "BoltzTraP2, band interpolation and Boltzmann transport (36 atoms, 14 bands, 483 irreducible k-points): 6 s on 4 vCPUs (AMD EPYC).", "Together these used 3.5 vCPU-hours."]}}